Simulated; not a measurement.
{"formula": "SiC", "space_group": "P6_3mc", "property": "effective masses", "method": {"name": "r²SCAN without spin–orbit coupling or phonons, as the bare bands' conductivity masses, averaged over each edge's carriers at 300 K", "program": "The DFT code and BoltzTraP2 26.3.1", "known_error": "In our tests against HSE06 with spin–orbit coupling, r²SCAN's mean masses were 8% off for the electrons of 12 semiconductors and 13% off for the holes of nine, which were mostly too light."}, "notes": ["A carrier's mass is the harmonic mean over directions.", "The distance to the next band is the least at one k-point, among the states within 0.1 eV of the edge.", "The remaining notes are on the crystal's structure and ground state.", "The gap in r²SCAN is typically 20 to 30% too narrow, by our tests."], "caution": "The crystal's structure or ground state is in some doubt; see the notes after the results.", "values": {"electron_mass_mₑ": 0.5, "electron_masses_by_direction_mₑ": {"in the ab plane": 0.36, "along c": 2.0}, "electron_density_of_states_mass_mₑ": 1.9, "effective_density_of_conduction_states_at_300_K_per_cm3": 6.5e+19, "conduction_bottom_at": "M", "distance_to_the_next_conduction_band_eV": 0.0, "hole_mass_mₑ": 1.2, "hole_masses_by_direction_mₑ": {"in the ab plane": 1.2, "along c": 1.3}, "hole_density_of_states_mass_mₑ": 2.3, "effective_density_of_valence_states_at_300_K_per_cm3": 9e+19, "valence_top_at": "Γ", "distance_to_the_next_valence_band_eV": 0.0}, "measured": ["Measured: electron mass 0.69 m_e (6H).", "Measured: electron mass 0.42 m_e (6H, in the basal plane).", "Measured: electron mass 2 m_e (6H, along c, M-L direction).", "Measured: electron mass 0.42 m_e (6H, in the basal plane, 300 K, average perpendicular to c).", "Measured: electron mass 0.61 m_e (6H).", "Measured: electron mass 2 m_e (6H, along c, 300 K).", "Measured: hole mass 1 m_e (6H).", "Measured: hole mass 0.66 m_e (6H, in the basal plane).", "Measured: hole mass 1.85 m_e (6H, along c).", "Measured: hole mass 1 m_e (6H, single overall value).", "Measured: hole mass 1.85 m_e (6H, along c, 298 K)."], "structure": {"cell": {"a": 3.079, "c": 15.106}, "sites": [["Si", "2a", 0, 0, 0], ["Si", "2b", "1/3", "2/3", 0.1668], ["Si", "2b", "1/3", "2/3", 0.8333], ["C", "2a", 0, 0, 0.3746], ["C", "2b", "1/3", "2/3", 0.0418], ["C", "2b", "1/3", "2/3", 0.7083]], "relaxed_in": "r²SCAN", "starting_structure": "a measured one from the Crystallography Open Database"}, "ground_state": {"method": "r²SCAN", "program": "dft", "energy_above_hull_meV_per_atom": 0, "magnetic_order": "none"}, "notes_on_the_results": {"notes": ["Two bands meet at the valence top.", "The remaining notes are on the crystal's structure and ground state.", "One structure of this formula that might lie lower, SiC (a second form in space group R3m, with 98 atoms in its primitive cell), went uncalculated, so the energy above the hull may be too low."]}, "run_times": {"this_property": ["r²SCAN single point with band energies, 4 runs (12 atoms, 128 k-points): from 4 s (bands at 1 k-point) to 21 s (bands at 126 k-points) on 4 vCPUs, summing to 54 s.", "r²SCAN single point with band energies, 3 runs (12 atoms, 128 k-points): from 7 s (bands at 243 k-points) to 15 s (bands at 320 k-points) on 16 vCPUs (AMD EPYC), summing to 31 s.", "BoltzTraP2, band interpolation and Boltzmann transport (12 atoms, 9 bands, 490 irreducible k-points): 50 s on 4 vCPUs (AMD EPYC).", "Together these used 15 vCPU-minutes."]}}